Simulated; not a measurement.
{"formula": "Bi2AuPuO8", "space_group": "P-1", "property": "magnetic ground state among collinear orders", "method": {"name": "r²SCAN", "program": "dft", "known_error": "On compounds of Ce, Yb and the actinides in our tests, it told rightly whether a magnet has a net moment or is an antiferromagnet in 29 of 41, and gave moments to 30 of 43 that have no magnetic order."}, "notes": ["The moments are spins alone, and a site's is that within a sphere whose radius is about 0.4 of its atom's shortest bond.", "A label such as O1 counts that element's sites, in the structure's order.", "The values with spin–orbit coupling rest on a further run, with no atom moved and the spins started along c. All the others leave it out. A small change in an actinide's spin doesn't show that the coupling matters little.", "A partly filled 5f shell has several states in r²SCAN, and a calculation can end in one that is up to 0.1 eV per atom above the lowest, with another gap and another ranking of the magnetic orders.", "The moments on plutonium are the spins alone, without the orbital moment, which opposes the spin and is usually as large or larger. The real moments on plutonium, and their order, may be quite different, or they may vanish.", "r²SCAN puts the filled 5f levels of plutonium too high and the empty ones too low, so the real gap may be much wider than r²SCAN's, as it was by 1.5 to 2 eV in our tests of three dioxides.", "With spin–orbit coupling a gap in r²SCAN is usually too narrow, so it needn't be nearer the real one than the gap without."], "caution": "Some of these results are doubtful; see the notes after them.", "structure": {"cell": {"a": 4.765, "b": 5.035, "c": 7.451, "alpha": 86.48, "beta": 90.67, "gamma": 84.88}, "sites": [["Bi", "2i", 0.425, 0.4758, 0.7657], ["Au", "1a", 0, 0, 0], ["Pu", "1b", 0, 0, 0.5], ["O", "2i", 0.1049, 0.2916, 0.3624], ["O", "2i", 0.1917, 0.1237, 0.7769], ["O", "2i", 0.277, 0.6762, 0.0211], ["O", "2i", 0.3368, 0.7935, 0.4442]], "relaxed_in": "r²SCAN", "starting_structure": "a calculated one from the Alexandria database"}, "values": {"magnetic_order": "ferromagnetic", "kind_of_order_is_decided_in_this_method": false, "net_moment_μB_per_formula_unit": 1.0, "magnetisation_T": 0.066, "site_moments_μB": {"Pu": 0.98, "O1": -0.05, "O4": -0.05}, "with_spin_orbit": {"sizes_of_spin_moments_μB": {"Pu": 0.91}, "net_spin_moment_μB_per_formula_unit": 0.94}, "without_it_on_the_same_k_points": {"sizes_of_spin_moments_μB": {"Pu": 0.98}, "net_spin_moment_μB_per_formula_unit": 1.0}, "list_of_orders": [{"order": "parallel spins", "energy_meV_per_magnetic_atom": 0}, {"order": "spins opposed in none of the Pu–Pu pairs at 4.76 Å, none at 5.03 Å and all at 7.45 Å", "energy_meV_per_magnetic_atom": 0.0}, {"order": "spins opposed in none of the Pu–Pu pairs at 4.76 Å, all at 5.03 Å and none at 7.45 Å", "energy_meV_per_magnetic_atom": 0.1}, {"order": "spins opposed in none of the Pu–Pu pairs at 4.76 Å, all at 5.03 Å and all at 7.45 Å", "energy_meV_per_magnetic_atom": 0.2}, {"order": "spins opposed in all of the Pu–Pu pairs at 4.76 Å, none at 5.03 Å and none at 7.45 Å", "energy_meV_per_magnetic_atom": 0.5}]}, "ground_state": {"method": "r²SCAN", "program": "dft", "energy_above_hull_meV_per_atom": 35}, "notes_on_the_results": {"notes": ["By their coarse meshes of k-points, the list's energies can be several meV off.", "The lowest orders that were compared lie within 1 meV per magnetic atom of each other, so in this method the crystal would order only below about 10 K, if at all, unless other pairs of spins couple more strongly.", "The magnetic order is undecided, since the lowest states are too close to rank with confidence. One of them has opposed spins and no net moment, and the values are for another.", "This is the lowest state found from nine collinear starts. The list's distances and energies, per Pu, are from rougher runs with fewer k-points, on the structure relaxed from parallel spins. With the full k-points, and relaxed only where that promised a gain, the best other state lies 0.1 meV per Pu higher. The gap depends on the order: in r²SCAN and on the same k-points, another state, with opposed spins and no net moment, has a gap that is 0.08 eV wider. The list leaves out further states, from +0.5 up."]}}